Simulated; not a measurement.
{"formula": "TaV2Mo8", "space_group": "C2/m", "property": "electric field gradients and quadrupole couplings", "method": {"name": "r²SCAN", "program": "dft", "known_error": "In our tests on 74 crystals, 83 quadrupole couplings of various elements lay typically 10% from the measured ones, and within 25% four times in five, though small ones can be far off."}, "notes": ["The gradients are for atoms at rest. Vzz is the tensor's principal value of largest size. A coupling is the size of eQVzz/h, for the isotope's tabulated quadrupole moment Q (Stone, IAEA, INDC(NDS)-0833, 2021). A site's number counts its element's sites in the structure's order.", "Spin–orbit coupling is left out, which can move the gradients at and beside Ta. In our tests it moved some heavy elements' by next to nothing, and Bi's in Bi₂Se₃ by over half."], "caution": "Some of these results are doubtful; see the notes after them.", "structure": {"cell": {"a": 12.93, "b": 4.421, "c": 6.838, "beta": 120.09}, "sites": [["Ta", "2a", 0, 0, 0], ["V", "4i", 0.091, 0, 0.4586], ["Mo", "4i", 0.1812, 0, 0.904], ["Mo", "4i", 0.2725, 0, 0.3644], ["Mo", "4i", 0.3608, 0, 0.8123], ["Mo", "4i", 0.4559, 0, 0.2771]], "relaxed_in": "r²SCAN", "starting_structure": "a calculated one from the Alexandria database"}, "values": {"sites": {"Ta": {"Vzz_1e21_V_per_m2": -1.95, "asymmetry": 0.87, "isotope": "181Ta", "quadrupole_coupling_size_MHz": 150, "highest_NQR_line_MHz": 29.5}, "V": {"Vzz_1e21_V_per_m2": -0.28, "asymmetry": 0.73, "Vzz_axis": "at 30° to its shortest bond (to Mo)", "isotope": "51V", "quadrupole_coupling_size_MHz": 0.351, "highest_NQR_line_MHz": 0.071}, "Mo1": {"Vzz_1e21_V_per_m2": null}, "Mo2": {"Vzz_1e21_V_per_m2": -0.67, "asymmetry": 0.94, "isotope": "95Mo", "quadrupole_coupling_size_MHz": 0.356, "highest_NQR_line_MHz": 0.095}, "Mo3": {"Vzz_1e21_V_per_m2": -0.55, "asymmetry": 0.67, "isotope": "95Mo", "quadrupole_coupling_size_MHz": 0.29, "highest_NQR_line_MHz": 0.081}, "Mo4": {"Vzz_1e21_V_per_m2": 1.38, "asymmetry": 0.67, "isotope": "95Mo", "quadrupole_coupling_size_MHz": 0.733, "highest_NQR_line_MHz": 0.205}}}, "ground_state": {"method": "r²SCAN", "program": "dft", "energy_above_hull_meV_per_atom": 27, "magnetic_order": "none"}, "notes_on_the_results": {"notes": ["In 10²¹ V/m², Vzz comes out as +0.5 (asymmetry 0.59) at Mo1. That isn't given as a value, since it changes much with the k-points.", "At V, a coarser mesh of k-points changes the gradient by 14%.", "By Löwdin's projections, V's d orbitals hold 3.87 electrons, and dxy + dx²−y² − (dxz + dyz)/2 − dz² is −0.02, with z along the axis of Vzz. These counts move charge from anions to cations, so they compare only between sites with like neighbours, and to about 0.03 electron. A positive imbalance makes Vzz more positive, but uneven p orbitals, which aren't counted, often outweigh it.", "At Ta, Mo2, Mo3 and Mo4, a coarser mesh of k-points may change the gradient by up to a quarter, or by 0.04 × 10²¹ V/m² where it is small.", "Where the asymmetry is near 1, Vzz's sign and axis say little."]}, "run_times": {"this_property": ["r²SCAN single point with electric field gradients, 2 runs (11 atoms): 15 s (576 k-points) and 27 s (1,250 k-points) on 16 vCPUs (AMD EPYC).", "r²SCAN single point (11 atoms, 576 k-points): 20 s on 16 vCPUs (AMD EPYC).", "Together these used 17 vCPU-minutes."]}}